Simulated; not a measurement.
{"formula": "Li2TcI6", "space_group": "R-3", "property": "band gap", "method": {"name": "HSE06, without phonons or spin–orbit coupling", "program": "dft", "known_error": "In our one test on a magnet of a 4d or 5d metal HSE06's gap was about 2 eV wider than the measured one, and in 44 magnetic insulators of 3d metals it missed by 0.7 eV on average."}, "notes": ["Whether the gap is direct is judged in the zone of the magnetic cell, which is twice as large as the crystal's primitive cell and folds its bands.", "Spin–orbit coupling, which is left out, may change this gap.", "The remaining notes are on the crystal's structure and ground state.", "r²SCAN+rVV10 can choose the wrong magnetic order, or give one to a crystal that really has none."], "values": {"band_gap_eV": 1.78, "gap_type": "indirect", "least_direct_gap_eV": 1.82, "band_gap_with_spin_orbit_eV": null}, "structure": {"cell": {"a": 7.106, "c": 19.9}, "sites": [["Li", "6c", 0, 0, 0.3315], ["Tc", "3a", 0, 0, 0], ["I", "18f", 0.0051, 0.3158, 0.0809]], "relaxed_in": "r²SCAN+rVV10", "starting_structure": "a calculated one, made by putting other elements into a structure from the Materials Project or the Crystallography Open Database and relaxing it with the learned potential PET-OMat"}, "ground_state": {"method": "r²SCAN+rVV10", "program": "dft", "energy_above_hull_meV_per_atom": 0, "band_gap_eV": 1.17, "band_gap_with_spin_orbit_eV": 0.84, "magnetic_order": "antiferromagnetic"}, "notes_on_the_results": {"notes": ["HSE06 with spin–orbit coupling isn't set up here for magnets. The change that the coupling makes in r²SCAN+rVV10 would leave a gap of 1.45 eV, but what it does to this partly filled shell there needn't hold in HSE06."]}, "run_times": {"this_property": ["HSE06 single point with band energies (18 atoms, 18 k-points, bands at 7 k-points, spin-polarised): 2.8 min on 32 vCPUs (Intel Xeon)."]}}